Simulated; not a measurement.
{"series": "CH4* → CH3* + H* on NiSi(111)", "what_changes": "the layer that covers the face", "about": "These values are gathered from the members' own records, and the series may have further members that aren't given here. A pair of members is compared in the methods that have both. The methods disagree on it if two put it in opposite orders, each by more than any stated margin, and it's otherwise too close to tell if one is within that margin. Signs are counted likewise. A percentage is null where the mean size is within the margin. Agreement between methods doesn't show that they're right.", "quantities": [{"quantity": "the top above the free molecule, in eV", "methods_and_checks": ["Plane-wave PAW DFT. rev-vdW-DF2 made the structures and vibrations, from starts that learned potentials proposed, and r²SCAN+rVV10, optB88-vdW and RPBE are single points on those structures. optB88-vdW is close kin to rev-vdW-DF2, so their agreement shows little. RPBE has no dispersion, so it binds large fragments too weakly, to the slab and to each other. A star marks what is adsorbed. Energies are electronic, with no zero-point energy unless they say so. PET-MAD ran with D3 dispersion. A covered cell keeps its whole layer, and no barrier to getting through that is counted. Against 15 barriers of small molecules on Ru, Rh, Ir and NiAl, derived from measurements (three are those of functionals that match molecular beams, one of them RPBE), the mean absolute error was 0.41 eV (46% of the mean size) in rev-vdW-DF2, 0.50 (55%) in r²SCAN+rVV10, 0.35 (39%) in optB88-vdW and 0.16 (18%) in RPBE. On average rev-vdW-DF2 put the 7 from the gas 0.56 eV (77%) too low, the 5 splittings on the surface 0.29 eV (31%) too low and the 3 recombinations 0.28 eV (22%) too high. In rev-vdW-DF2, 29 differences between them of over 0.2 eV (0.87 on average) were 58% off, and 86% had the right sign. So rev-vdW-DF2 missed our pass mark (0.2 eV and 25%, with differences under 50% off and 85% right in sign). RPBE met it. Trends between faces are barely tested. No measured case had a halogen, a precursor or a large ligand, or was on Mo or a silicide. That check is of clean faces. Among spectators only two values were checked, water's binding among O on Ru and CO's barrier to burning among O on Rh (with 0.44 of a layer, against the measured 0.5), and the mean absolute error was 0.18 eV (20% of the mean size) in rev-vdW-DF2, 0.33 (37%) in r²SCAN+rVV10, 0.18 (21%) in optB88-vdW and 0.27 (30%) in RPBE. These are too few for a pass."], "members": [{"member": "none", "rev-vdW-DF2": 1.05, "r²SCAN+rVV10": 0.92, "optB88-vdW": 1.13, "RPBE": 1.5}, {"member": "CH3*, 6 in the cell, or 5.2 a nm²", "rev-vdW-DF2": 1.49, "r²SCAN+rVV10": 1.52, "optB88-vdW": 1.53, "RPBE": 2.18}], "agreement": {"margin": 0.05, "all methods but RPBE": {"on_each_member's_sign": {"agree": 2, "disagree": 0}, "on_each_pair's_order": {"agree": 1, "disagree": 0}}, "all methods": {"on_each_member's_sign": {"agree": 2, "disagree": 0}, "on_each_pair's_order": {"agree": 1, "disagree": 0}}, "r²SCAN+rVV10 against rev-vdW-DF2": {"on_each_member's_sign": {"agree": 2, "disagree": 0}, "on_each_pair's_order": {"agree": 1, "disagree": 0}, "mean_difference": -0.05, "mean_absolute_difference_as_percent_of_the_mean_size": 6.3, "mean_absolute_difference_in_changes_between_members_as_percent_of_their_mean_size": 36.4}, "optB88-vdW against rev-vdW-DF2": {"on_each_member's_sign": {"agree": 2, "disagree": 0}, "on_each_pair's_order": {"agree": 1, "disagree": 0}, "mean_difference": 0.06, "mean_absolute_difference_as_percent_of_the_mean_size": 4.7, "mean_absolute_difference_in_changes_between_members_as_percent_of_their_mean_size": 9.1}, "RPBE against rev-vdW-DF2": {"on_each_member's_sign": {"agree": 2, "disagree": 0}, "on_each_pair's_order": {"agree": 1, "disagree": 0}, "mean_difference": 0.57, "mean_absolute_difference_as_percent_of_the_mean_size": 44.9, "mean_absolute_difference_in_changes_between_members_as_percent_of_their_mean_size": 54.5}}}]}